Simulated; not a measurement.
{"formula": "Ca3Cu2Zn2P4", "space_group": "P-3m1", "property": "effective masses", "method": {"name": "r²SCAN without spin–orbit coupling or phonons, as the bare bands' conductivity masses, averaged over each edge's carriers at 300 K", "program": "The DFT code and BoltzTraP2 26.3.1"}, "notes": ["A carrier's mass is the harmonic mean over directions.", "The distance to the next band is the least at one k-point, among the states within 0.1 eV of the edge.", "Spin–orbit coupling splits a degenerate valence top, and can make the holes' density-of-states mass lighter."], "caution": "Some of these results are doubtful; see the notes after them.", "values": {"electron_mass_mₑ": 0.73, "electron_masses_by_direction_mₑ": {"in the ab plane": 0.72, "along c": 0.74}, "electron_density_of_states_mass_mₑ": 1.5, "effective_density_of_conduction_states_at_300_K_per_cm3": 4.8e+19, "conduction_bottom_at": "L", "distance_to_the_next_conduction_band_eV": 0.14, "hole_mass_mₑ": 0.28, "hole_masses_by_direction_mₑ": {"in the ab plane": 0.19, "along c": 4.0}, "hole_density_of_states_mass_mₑ": 0.67, "effective_density_of_valence_states_at_300_K_per_cm3": 1.4e+19, "valence_top_at": "Γ", "distance_to_the_next_valence_band_eV": 0.0}, "structure": {"cell": {"a": 4.014, "c": 14.676}, "sites": [["Ca", "1a", 0, 0, 0], ["Ca", "2c", 0, 0, 0.268], ["Cu", "2d", "1/3", "2/3", 0.1352], ["Zn", "2d", "1/3", "2/3", 0.5621], ["P", "2d", "1/3", "2/3", 0.3904], ["P", "2d", "1/3", "2/3", 0.8658]], "relaxed_in": "r²SCAN", "starting_structure": "a measured one from the Crystallography Open Database"}, "ground_state": {"method": "r²SCAN", "program": "dft", "energy_above_hull_meV_per_atom": 0, "magnetic_order": "none"}, "notes_on_the_results": {"notes": ["Two bands meet at the valence top.", "The gap of these bands, 0.18 eV, is well under HSE06's with spin–orbit coupling, 0.64, so a light band's mass is probably too light.", "The remaining notes are on the crystal's structure and ground state.", "In r²SCAN, a gap as narrow as this crystal's is often half the real one, or less."], "on_the_method": {"known_error": "These bands' gap is far from HSE06's, which our tests don't cover, and a light band's mass can then be off by a factor of two or more."}}, "run_times": {"this_property": ["r²SCAN single point with band energies (11 atoms, 144 k-points, bands at 36 k-points): 21 s on 4 vCPUs (Intel Xeon).", "r²SCAN single point with band energies, 5 runs (11 atoms, 144 k-points): from 11 s (bands at 103 k-points) to 21 s (bands at 320 k-points) on 16 vCPUs, summing to 88 s.", "BoltzTraP2, band interpolation and Boltzmann transport (11 atoms, 7 bands, 508 irreducible k-points): 37 s on 4 vCPUs (AMD EPYC).", "Together these used 27 vCPU-minutes."]}}